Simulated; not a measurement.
{"formula": "Rb2PtI2Cl4", "space_group": "I4/mmm", "property": "relaxed structure and formation energy", "method": {"name": "r²SCAN+rVV10", "program": "dft"}, "notes": ["The values with spin–orbit coupling rest on a further run, with no atom moved. All the others leave it out.", "The hull is built from a list of measured and predicted phases of these elements, in the same method. Most of those were relaxed by a learned potential and then loosely by DFT, which in a few left the potential's cell as it was.", "In our tests the cohesive energies of 22 transition metals missed by 0.4 eV per atom on average, and a compound carries its elements' errors in proportion.", "The formation energy is relative to bcc Rb, fcc Pt, solid I₂ and Cl₂ molecules.", "Our list of phases has no other structure of this formula, so none was compared.", "With spin–orbit coupling a gap in r²SCAN+rVV10 is usually too narrow, so it needn't be nearer the real one than the gap without."], "caution": "Some of these results are doubtful; see the notes after them.", "values": {"formation_energy_eV_per_atom": -1.319, "energy_above_hull_meV_per_atom": 20, "cohesive_energy_eV_per_atom": 3.09, "band_gap_eV": 0.85, "gap_is_direct": false, "least_direct_gap_eV": 1.08, "density_g_per_cm3": 4.58, "volume_Å3_per_atom": 30.67, "magnetic_order": "none", "formation_energy_with_spin_orbit_eV_per_atom": -1.319, "band_gap_with_spin_orbit_eV": 0.66, "least_direct_gap_with_spin_orbit_eV": 0.87, "dimensions_of_bonding": 3, "is_polar": false, "nearest_neighbours_Å": {"Pt–Cl": 2.34, "Pt–I": 2.68, "Rb–Cl": 3.61}, "neighbours": {"Rb": "8 Cl at 3.61 Å and 4 I at 3.83 Å [distorted RbCl₈I₄ cuboctahedron]", "Pt": "4 Cl at 2.34 Å and 2 I at 2.68 Å [PtCl₄I₂ octahedron]", "I": "1 Pt at 2.68 Å and 4 Rb at 3.83 Å", "Cl": "1 Pt at 2.34 Å and 4 Rb at 3.61 Å"}, "lowest_mixture_of_other_formulas": [{"formula": "Rb2PtCl6", "space_group": "Fm-3m", "share_of_atoms": 0.667, "formation_energy_eV_per_atom": -1.555, "structure_is_from": "the Materials Project"}, {"formula": "Rb2PtI6", "space_group": "Fm-3m", "share_of_atoms": 0.333, "formation_energy_eV_per_atom": -0.908, "structure_is_from": "the Materials Project"}], "energy_above_that_mixture_meV_per_atom": 20}, "structure": {"cell": {"a": 7.638, "c": 9.462}, "sites": [["Rb", "4d", 0, 0.5, 0.25], ["Pt", "2a", 0, 0, 0], ["I", "4e", 0, 0, 0.2831], ["Cl", "8h", 0.2163, 0.2163, 0]], "relaxed_in": "r²SCAN+rVV10", "before_relaxation": {"source": "a calculated one, made by putting other elements into a structure from the Materials Project or the Crystallography Open Database and relaxing it with the learned potential PET-OMat", "space_group": "I4/mmm", "cell": {"a": 7.704, "c": 10.569}, "sites": [["Rb", "4d", 0, 0.5, 0.25], ["Pt", "2a", 0, 0, 0], ["I", "4e", 0, 0, 0.2552], ["Cl", "8h", 0.216, 0.216, 0]]}}, "notes_on_the_results": {"notes": ["DFT reaches this structure both by itself and after a learned potential has taken the relaxation's first steps. No distortion of lower symmetry was looked for, except any that an order of spins or orbitals brings, so the crystal may be unstable against one.", "No moments survive from a start with parallel spins.", "The band gap is indirect, from Γ to the zone-boundary point k = (0, 0, 1). The least direct gap lies at the zone-boundary point k = (0.5, 0.5, 0). Here k is in the reciprocal axes of the conventional cell.", "In our tests on compounds of Rh, Ir, Pd, Pt or Au with oxygen or a halogen, so narrow a gap in r²SCAN+rVV10 was typically 45 to 65% narrower than HSE06's, which may itself be too wide."], "on_the_method": {"known_error": "On compounds with a large volume per atom in our tests, it missed measured formation enthalpies by 0.06 eV per atom and volumes by 1.7% on average. Its competing phases and elements may have used any of our builds. Put on one zero, their energies agreed within 0.13 meV per atom in nine of ten, but about one magnetic run in fifty ended in another state."}}, "run_times": {"relaxation_and_ground_state": ["The learned potential PET-MAD, first guess at the structure, which DFT may not use (9 atoms): 10 s on 4 vCPUs (Intel Xeon).", "r²SCAN+rVV10 single point, 4 runs (9 atoms): from 5 s (75 k-points) to 8 s (45 k-points, spin-polarised) on 4 vCPUs (AMD EPYC), summing to 26 s.", "r²SCAN+rVV10 relaxation, 3 runs (9 atoms): from 5 s (3×3×3 k-mesh, 2 steps) to 11 s (45 k-points, 8 steps) on 4 vCPUs (AMD EPYC), summing to 26 s.", "r²SCAN+rVV10 single point with band energies (9 atoms, 5×5×5 k-mesh, bands at 61 k-points): 8 s on 16 vCPUs (Intel Xeon).", "r²SCAN+rVV10 single point with band energies (9 atoms, 5×5×5 k-mesh, bands at 11 k-points): 6 s on 4 vCPUs (AMD EPYC).", "r²SCAN+rVV10+SOC single point with band energies, 2 runs (9 atoms, 75 k-points): 11 s (bands at 9 k-points) and 15 s (with a search for the band edges over many further k-points) on 16 vCPUs (Intel Xeon).", "Together these used 14 vCPU-minutes."]}}